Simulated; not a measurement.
{"material": "amorphous Ge₂₃Se₇₇", "family": "selector and phase-change alloys", "design": {"base": "Se", "second": "Ge", "second_percent": 23, "third": null, "third_percent": 0, "fourth": null, "fourth_percent": 0}, "nominal_atomic_percent": {"Ge": 23.0, "Se": 77.0}, "method": "One cell of this glass, which learned potentials quenched from the melt and DFT then relaxed. One cell's values scatter about the glass's. The melts were cooled under a load, which was chosen to bring six trial glasses near their measured densities. So fast a quench leaves more disorder than a real glass has, and the composition may really crystallise or unmix. VASP then calculated the cells in r²SCAN+rVV10 at one k-point, without spin. A cell counts as relaxed if no force is over 0.15 eV/Å. A learned potential proposes how the ions follow a strain or a field, and directions in which it slides are pinned. That can leave one cell's modulus a fifth too high. The moduli are Voigt's averages, an upper bound. Neighbours are counted within 0.4 Å of the sum of their covalent radii but not across four-membered rings, and their means are over the atoms. The mean bond length averages each kind of bond's median. The formation energy is from the elements' crystals and molecules, whose runs had their own cutoff and k-meshes, with no correction. The electrons' responses are plain r²SCAN's. The spectrum is of independent electrons on a finer mesh, with the empty bands raised by HSE06's shift. Tauc's line is fitted where α is 100,000 to 400,000 per cm. The index is at 1550 nm, from that spectrum alone. The index leaves out the defects' absorption, below the Tauc gap or under 0.25 eV in r²SCAN. A nearly gapless cell's index can be a fifth from the others'.", "check_against_measurements": {"summary": "Against measurements on chalcogenide films and glasses, this method's mean error, and its root-mean-square error in a change, were: density 3% low and 4% (32 cases, and 1 with no value); Young's modulus 14% low and 20% (32 cases); index 7% high and 11% (18 cases); dielectric constant κ 4% high and 24% (8 cases, and 2 with no value); Tauc gap 22% low and 29% (27 cases). Over amorphous materials of all sorts, they were 1% high and 2% for 50 bond lengths, and 1% high and 13% for 53 coordination numbers. Between like materials the Tauc gap did no better than predicting no change. There were too few cases to judge dielectric constant κ. No formation energy or thermal conductivity was compared.", "properties": {"density": {"bar": "met", "least_change_taken_as_resolved": "10%"}, "Young's modulus": {"bar": "missed, with an error in a change of 20%, against a bar of 13% and 44% for predicting no change", "least_change_taken_as_resolved": "22%"}, "refractive index": {"bar": "missed, with an error in a change of 11%, against a bar of 3.5% and 22% for predicting no change", "least_change_taken_as_resolved": "13%"}, "mean bond length": {"bar": "missed, with an error in a change of 2.7% among films, against a bar of 2% and 22% for predicting no change", "least_change_taken_as_resolved": "4%"}, "mean coordination number": {"bar": "missed, with an error in a change of 13% (15% among films), against a bar of 10% and 69% for predicting no change", "least_change_taken_as_resolved": "17%"}}, "failed": {"Tauc gap, between like materials": "an error in a change of 29%, against a bar of 9% and 24% for predicting no change"}}, "atoms_in_the_cell": {"Ge": 23, "Se": 77}, "density_g_per_cm3": 4.225, "youngs_modulus_gpa": 13.476, "mean_coordination": 2.46, "mean_bond_length_angstrom": 2.375, "formation_energy_ev_per_atom": -0.12, "static_dielectric_constant": 8.186, "refractive_index": 2.506, "tauc_gap_ev": 1.663, "bulk_modulus_gpa": 10.662, "shear_modulus_gpa": 5.226, "electronic_dielectric_constant": 6.152, "hse06_gap_between_levels_at_gamma_ev": 1.676, "failures": [], "structure_from_the_learned_potential": {"cubic_cell_side_angstrom": 14.604, "positions_angstrom": {"Ge": [[0.4, 3.021, 13.38], [4.546, 11.312, 9.74], [0.651, 1.999, 4.207], [11.601, 11.324, 13.872], [1.682, 6.353, 13.812], [3.352, 2.603, 9.366], [5.683, 6.377, 3.161], [10.458, 3.787, 6.13], [6.396, 3.09, 10.868], [6.96, 8.646, 4.838], [10.559, 9.24, 1.227], [2.61, 11.666, 6.858], [8.166, 1.245, 5.252], [11.438, 14.116, 11.883], [6.307, 13.862, 0.166], [9.736, 10.579, 6.238], [0.339, 1.107, 10.923], [5.298, 14.524, 3.285], [1.454, 10.821, 10.073], [9.73, 5.993, 0.77], [2.749, 5.007, 5.374], [0.387, 7.673, 11.311], [8.072, 0.906, 12.928]], "Se": [[10.514, 5.591, 13.137], [3.754, 14.436, 5.085], [1.162, 0.772, 13.135], [13.146, 11.814, 4.721], [1.938, 0.688, 9.228], [11.784, 6.167, 2.029], [6.76, 10.844, 10.344], [7.425, 3.169, 12.993], [6.736, 1.184, 9.451], [8.55, 8.051, 0.812], [11.977, 10.091, 6.436], [8.642, 9.116, 7.789], [3.906, 4.823, 3.323], [4.485, 0.452, 1.125], [9.729, 0.999, 11.204], [4.158, 3.024, 11.541], [9.76, 12.922, 6.759], [0.991, 6.621, 5.359], [0.222, 3.948, 2.896], [7.585, 13.77, 6.302], [13.093, 3.419, 0.219], [6.427, 9.341, 7.05], [6.604, 10.755, 12.681], [10.286, 11.577, 1.243], [13.649, 0.942, 5.572], [2.182, 2.753, 5.878], [2.422, 4.746, 8.74], [6.355, 6.799, 10.241], [0.997, 0.281, 2.574], [6.725, 12.609, 3.259], [11.445, 2.455, 7.826], [7.479, 7.236, 12.333], [2.994, 9.283, 6.846], [10.906, 6.13, 6.19], [3.043, 11.908, 11.459], [11.987, 9.005, 13.926], [2.272, 4.12, 14.344], [10.734, 6.544, 8.503], [5.758, 8.6, 13.084], [4.082, 5.532, 7.268], [10.532, 11.929, 11.84], [11.392, 8.168, 3.201], [8.205, 4.348, 1.616], [11.235, 3.379, 13.38], [13.718, 2.576, 7.356], [14.555, 3.455, 11.084], [12.617, 5.556, 9.426], [8.209, 3.212, 6.607], [8.493, 0.181, 0.529], [4.514, 12.682, 7.85], [8.676, 10.134, 4.129], [13.556, 13.824, 3.001], [10.292, 0.875, 4.25], [14.014, 6.466, 13.101], [3.21, 9.193, 9.168], [5.144, 1.97, 7.898], [0.616, 11.897, 8.161], [1.551, 9.64, 0.816], [14.144, 9.48, 2.003], [2.367, 7.464, 1.197], [13.143, 14.298, 10.2], [2.421, 12.508, 4.669], [12.213, 14.525, 14.09], [6.346, 1.947, 3.934], [10.822, 3.121, 3.844], [6.094, 11.715, 1.137], [7.31, 4.843, 9.501], [13.863, 5.232, 4.582], [13.58, 12.626, 13.958], [2.668, 7.245, 11.828], [5.107, 8.688, 3.34], [14.393, 10.0, 11.49], [7.478, 6.33, 4.706], [14.41, 7.048, 9.086], [6.281, 5.527, 0.983], [0.145, 10.208, 4.188], [6.207, 14.094, 12.424]]}}, "structure_relaxed_by_dft": {"cubic_cell_side_angstrom": 14.496, "positions_angstrom": {"Ge": [[0.333, 2.934, 13.212], [4.521, 11.27, 9.637], [0.606, 1.945, 4.229], [11.558, 11.255, 13.876], [1.586, 6.283, 13.677], [3.314, 2.551, 9.329], [5.635, 6.372, 3.174], [10.42, 3.783, 6.129], [6.445, 3.079, 10.64], [6.924, 8.629, 4.858], [10.493, 9.229, 1.385], [2.627, 11.517, 6.693], [8.145, 1.237, 5.173], [11.35, 13.885, 11.694], [6.199, 13.778, 0.086], [9.718, 10.476, 6.344], [0.338, 0.923, 10.793], [5.259, 14.446, 3.223], [1.385, 10.806, 9.939], [9.658, 6.046, 0.75], [2.688, 5.038, 5.43], [0.399, 7.7, 11.155], [8.026, 0.843, 12.701]], "Se": [[10.37, 5.624, 12.98], [3.674, 14.318, 4.981], [1.16, 0.696, 13.03], [13.182, 11.857, 4.777], [2.003, 0.562, 9.156], [11.796, 6.225, 1.86], [6.731, 10.782, 10.237], [7.561, 3.153, 12.732], [6.68, 1.128, 9.257], [8.479, 8.103, 0.816], [11.917, 9.981, 6.633], [8.586, 8.967, 7.823], [3.882, 4.802, 3.396], [4.399, 0.486, 1.087], [9.644, 0.833, 10.927], [4.235, 3.037, 11.447], [9.64, 12.819, 6.881], [0.91, 6.637, 5.261], [0.115, 3.857, 2.894], [7.518, 13.655, 6.197], [12.933, 3.42, 0.145], [6.365, 9.202, 7.098], [6.601, 10.742, 12.588], [10.217, 11.58, 1.328], [13.637, 0.848, 5.744], [2.153, 2.766, 5.877], [2.263, 4.659, 8.784], [6.117, 6.721, 10.183], [0.955, 0.239, 2.573], [6.695, 12.531, 3.152], [11.386, 2.497, 7.879], [7.329, 7.162, 12.237], [2.971, 9.139, 6.77], [10.789, 6.157, 6.185], [3.009, 11.812, 11.371], [12.024, 8.947, 14.052], [2.209, 4.043, 14.155], [10.772, 6.506, 8.506], [5.708, 8.615, 13.027], [3.924, 5.59, 7.401], [10.434, 11.707, 11.827], [11.274, 8.023, 3.293], [8.181, 4.37, 1.627], [11.015, 3.393, 13.245], [13.675, 2.552, 7.42], [14.278, 3.235, 10.913], [12.773, 5.569, 9.205], [8.162, 3.202, 6.532], [8.415, 0.147, 0.432], [4.494, 12.585, 7.692], [8.664, 10.121, 4.209], [13.474, 13.481, 2.961], [10.27, 0.874, 4.173], [13.851, 6.356, 12.813], [3.14, 9.15, 9.1], [5.057, 1.977, 7.769], [0.612, 11.832, 7.969], [1.635, 9.546, 0.923], [14.102, 9.505, 2.078], [2.253, 7.288, 1.229], [13.111, 13.915, 10.064], [2.42, 12.328, 4.5], [12.108, 14.485, 13.861], [6.316, 1.968, 3.869], [10.865, 3.121, 3.859], [5.958, 11.626, 1.061], [7.258, 4.926, 9.321], [13.709, 5.134, 4.638], [13.508, 12.605, 13.877], [2.656, 7.335, 11.823], [5.046, 8.694, 3.385], [14.193, 10.003, 11.352], [7.453, 6.314, 4.692], [14.468, 7.18, 8.87], [6.222, 5.477, 1.001], [0.149, 10.033, 4.343], [6.049, 14.067, 12.237]]}}, "run_times": ["melt and quench on a learned NEP in LAMMPS, and an anneal on PET-MAD-S 1.6, 6 runs (100 atoms): 791 to 1,201 s each on 4 vCPUs (AMD EPYC).", "r²SCAN+rVV10 relaxation in VASP, 6 runs (100 atoms): 435 to 1,938 s each on 16 vCPUs (AMD EPYC, Intel Xeon).", "r²SCAN response to a field in VASP, 4 runs (100 atoms): 1,221 to 2,270 s each on 16 vCPUs (AMD EPYC, Intel Xeon).", "r²SCAN+rVV10 force constants in VASP, 4 runs (100 atoms): 515 to 1,366 s each on 16 vCPUs (AMD EPYC, Intel Xeon).", "r²SCAN+rVV10 elastic constants in VASP, 6 runs (100 atoms): 712 to 1,521 s each on 16 vCPUs (AMD EPYC).", "HSE06 levels in VASP, 4 runs (100 atoms): 158 to 204 s each on 16 vCPUs (AMD EPYC, Intel Xeon).", "r²SCAN optical spectrum in VASP, 4 runs (100 atoms): 534 to 703 s each on 16 vCPUs (AMD EPYC)."]}